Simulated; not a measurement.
{"formula": "Li6ZnI8", "space_group": "Fm-3m", "property": "refractive index and optical absorption", "method": {"name": "r²SCAN with spin–orbit coupling, by independent particles, with the shift that would give HSE06's gap without the coupling, and without excitons, local fields or phonons", "program": "dft", "known_error": "In our tests it missed 15 measured gaps of compounds of Tl, Pb or Bi by 0.4 eV on average, mostly too low, and eight refractive indices were 4% too high."}, "notes": ["Each transition is smeared by 0.1 eV, which limits how well an onset is placed.", "The onsets share the error of HSE06's gap. In our tests on 31 oxides and halides of Zn, Cd, Ga, In, Ge, Sn or Sb, HSE06's gap was nearly always narrower than the measured one, by 0.55 eV on average.", "The remaining notes are on the crystal's structure and ground state.", "The gap of a halide in r²SCAN+rVV10 is typically 25 to 35% too narrow, by our tests.", "With spin–orbit coupling a gap in r²SCAN+rVV10 is usually too narrow, so it needn't be nearer the real one than the gap without."], "structure": {"cell": {"a": 11.858}, "sites": [["Li", "24d", 0, 0.25, 0.25], ["Zn", "4a", 0, 0, 0], ["I", "8c", 0.25, 0.25, 0.25], ["I", "24e", 0.2418, 0, 0]], "relaxed_in": "r²SCAN+rVV10", "starting_structure": "a calculated one from the Open Quantum Materials Database"}, "values": {"refractive_index_at_long_wavelengths": 2.06, "electronic_permittivity": 4.25, "refractive_index_at_589_nm": 2.13, "abbe_number": 19, "onset_of_direct_absorption_at_1_per_μm_eV": 2.95, "onset_above_band_gap_eV": 0.15, "onset_of_direct_absorption_at_10_per_μm_eV": 4.58, "direct_absorption_at_589_nm_per_μm": 0, "efficiency_of_an_ideal_solar_cell_0.5_μm_thick_by_direct_absorption_percent": 4.8}, "ground_state": {"method": "r²SCAN+rVV10", "program": "dft", "energy_above_hull_meV_per_atom": 24, "magnetic_order": "none"}, "notes_on_the_results": {"notes": ["Every transition is moved up by 0.55 eV, which without the coupling would make the least direct gap 3.14 eV, as in HSE06. The coupling narrows r²SCAN's least direct gap by 0.33 eV, to 2.25 eV, which the shift makes 2.80 eV. It narrows r²SCAN's band gap by 0.28 eV, and the same change turns the 3.09 eV in HSE06 into 2.80 eV.", "Up to 10 eV, the mean ε₂, smoothed by 0.1 eV, has peaks of 2.1 at 4.8 eV and 12 at 7.1 eV.", "Sunlight (AM1.5G) offers 3.1 mA/cm² above the band gap of 2.80 eV, of which a film 500 nm thick on a mirror, with no reflection at its front, absorbs 2.1. With only the radiative loss of a perfect absorber with that gap, a film's efficiency would be 4.8%.", "Without the coupling, by the same functional and shift, absorption would reach 1 per μm at 3.22 eV, which is 0.13 eV above its band gap of 3.09 eV; the index at 589 nm would be 2.12; the Abbe number would be 20.9; a film's efficiency would be 2.4%."]}, "run_times": {"this_property": ["r²SCAN single point, 2 runs (15 atoms): 6 s (3×3×3 k-mesh) and 18 s (5×5×5 k-mesh) on 4 vCPUs (Intel Xeon).", "r²SCAN single point with band energies, 2 runs (15 atoms, 3×3×3 k-mesh): 8 s (bands at 9 k-points) and 18 s (bands at 22 k-points) on 4 vCPUs (Intel Xeon).", "HSE06 single point with band energies (15 atoms, 3×3×3 k-mesh, bands at 4 k-points): 22 s on 16 vCPUs (Intel Xeon).", "r²SCAN+SOC single point with band energies (15 atoms, 3×3×3 k-mesh, with a search for the band edges over many further k-points): 11 s on 16 vCPUs (Intel Xeon).", "r²SCAN+SOC single point with independent-particle optics (15 atoms, 4×4×4 k-mesh, 20×20×20 k-mesh for the optics, 316 bands): 14 min on 16 vCPUs (Intel Xeon).", "r²SCAN single point with independent-particle optics (15 atoms, 4×4×4 k-mesh, 20×20×20 k-mesh for the optics, 158 bands): 1.7 min on 16 vCPUs (Intel Xeon).", "r²SCAN single point with independent-particle optics (15 atoms, 4×4×4 k-mesh, 158 bands, k·p interpolation between the k-points): 67 s on 4 vCPUs (Intel Xeon).", "Together these used 4.6 vCPU-hours."]}}